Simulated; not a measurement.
{"formula": "MgSnP2", "space_group": "I-42d", "property": "refractive index and optical absorption", "method": {"name": "r²SCAN by independent particles, moved to HSE06's gap, without excitons, local fields, phonons or spin–orbit coupling", "program": "dft", "known_error": "In our tests on 54 crystals with direct gaps over 1.2 eV, it missed the refractive index measured below the gap by 3% on average, while Abbe numbers were about a quarter too high, and absorption near the edge was often only half the measured."}, "notes": ["The onsets share the error of HSE06's gap. In our tests on 150 semiconductors to which it gave 1 to 4 eV, HSE06 missed the measured gap by 0.3 eV on average, and was up to about 1 eV too narrow in ionic ones.", "The remaining notes are on the crystal's structure and ground state.", "The gap in r²SCAN is typically 20 to 30% too narrow, by our tests."], "caution": "Some of these results are doubtful; see the notes after them.", "values": {"refractive_index_at_long_wavelengths": 2.84, "electronic_permittivity": 8.07, "refractive_index_at_589_nm": 3.28, "refractive_index_at_589_nm_by_polarisation": {"across c": 3.24, "along c": 3.36}, "birefringence_at_long_wavelengths": 0.035, "birefringence_at_589_nm": 0.115, "abbe_number": null, "onset_of_direct_absorption_at_1_per_μm_eV": 2.19, "onset_above_band_gap_eV": 0.1, "onset_of_direct_absorption_at_10_per_μm_eV": 2.8, "direct_absorption_at_589_nm_per_μm": 0.18, "efficiency_of_an_ideal_solar_cell_0.5_μm_thick_by_direct_absorption_percent": 18.1}, "structure": {"cell": {"a": 5.901, "c": 11.494}, "sites": [["Mg", "4a", 0, 0, 0], ["Sn", "4b", 0, 0, 0.5], ["P", "8d", 0.2538, 0.25, 0.125]], "relaxed_in": "r²SCAN", "starting_structure": "a calculated one from the Materials Project"}, "ground_state": {"method": "r²SCAN", "program": "dft", "energy_above_hull_meV_per_atom": 0, "magnetic_order": "none"}, "notes_on_the_results": {"notes": ["Every transition is moved up by 0.34 eV, which makes the least direct gap 2.10 eV, as in HSE06. That is also its band gap.", "The transition across r²SCAN's least direct gap, at Γ, is allowed: its Kane energy 2|p|²/m is 3.6 eV, as a mean over polarisations (0.00 across c and 11 along c). Another strong transition lies only 0.09 eV higher, and isn't counted.", "Some polarisation reaches 1 per μm at 2.13 eV, and at 2.22 eV all of them do, a spread of 0.09 eV. By axis, it is first reached at 2.22 eV across c and 2.13 eV along c.", "Up to 9 eV, the mean ε₂, smoothed, has peaks of 9.1 at 3.1 eV and 15 at 5.0 eV.", "Light of 589 nm lies above the direct gap, so the index there is the real part of a complex one, which we haven't tested and which can change fast with the wavelength. The mean index rises by 0.4190 from 656 to 486 nm, for an Abbe number of 5.5, which doesn't count, since the crystal absorbs at or near those wavelengths.", "Sunlight (AM1.5G) offers 12.5 mA/cm² above the band gap of 2.10 eV, of which a film 500 nm thick on a mirror, with no reflection at its front, absorbs 11.0. With only the radiative loss of a perfect absorber with that gap, a film's efficiency would be 18.1%."]}, "run_times": {"this_property": ["HSE06 single point with band energies (8 atoms, 75 k-points, bands at 3 k-points): 52 s on 16 vCPUs (AMD EPYC).", "r²SCAN single point with independent-particle optics, 2 runs (8 atoms, 75 k-points): 6 s (1 k-point for the optics, 15 empty bands) and 31 s (37 empty bands) on 4 vCPUs (AMD EPYC).", "Together these used 16 vCPU-minutes."]}}